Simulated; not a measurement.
{"material": "amorphous Sc₀.₉Zr₀.₁O₁.₅₅ on Si", "family": "amorphous insulators on silicon, germanium and other cubic channels", "design": {"channel": "Si", "host": "Sc", "guest": "Zr", "share": 0.1, "nitrogen": 0}, "what": "one periodic stack of partly crystallised Sc₀.₉Zr₀.₁O₁.₅₅ and Si(001), with two interfaces", "formula": "Sc42Zr5O89Si88", "method": "A stack is periodic, with two abrupt interfaces on Si(001), and has no native oxide, interlayer, hydrogen or fixed charge. The insulator has just enough extra anions to take the electrons of the faces' cut bonds. The insulator was melted and quenched between the faces by the learned potential PET-MAD, with every mass set to 25 u, under restraints that keep the channel whole, its back bonds free of anions, the anions apart and the film unpolarised. Then r²SCAN relaxed it for up to about eight steps at one k-point, with the channel's inner planes held, and lined up the two sides by the potentials at their atoms. The insulator's edges are medians over 6 cells of the glass alone, which PET-MAD quenched and r²SCAN relaxed. They are from PBE0 with 1/ε∞ of exact exchange, in one snapshot of PET-MAD's zero-point and 300 K vibrations. The channel's edges are HSE06's at r²SCAN's lattice, with the valence edge raised as spin–orbit coupling raises r²SCAN's. The code is our DFT code, but for the channel's lattice and spin–orbit shift and the glass's ε∞, which are VASP's.", "check_against_measurements": {"summary": "This method failed its check, against internal photoemission from one group on 12 channels and photoemission from seven groups on silicon. Between channels, a change in the insulator's conduction edge over the channel's valence edge was 0.68 eV off (root mean square), where 0.5 was allowed and predicting no change gives 0.70. A change of insulator was 0.69 eV off for electrons, against 0.64, and 0.87 for holes, against 0.92. Without silica, both were about twice as far off as predicting no change. Against internal photoemission, the conduction edges of insulators other than silica lay 0.5 eV too low on silicon, on average, and 0.5 eV too high on germanium. Barriers for holes were 0.7 eV too high on average, and Al₂O₃'s and HfO₂'s on silicon 0.9 to 2.3 eV too high. Nine of the alloy channels weren't compared, SiGe among them. The channel's gap, which the barrier for electrons subtracts, is unchecked, as are the density, the permittivity and the bonds.", "properties": {}}, "caveats": ["The potential feels no long-range field, and it sets where the ions near the interface end up, and so the interface's dipole. Melting eight pairs again in r²SCAN moved their mean barriers by up to 0.7 eV, and the standard errors leave that out.", "A stack has a gap if r²SCAN gives it over 0.3 eV at its one k-point. The others are averaged in, and the mean is unsound if they are the majority.", "By our own rule, a cell is partly crystallised if its cations' strongest Bragg peak is over half a perfect crystal's. Glassy ones have 0.15 to 0.4 of it, and some lie between.", "The hybrid's gaps of these glasses can miss those of real films by about 2 eV either way. Silica's is 9.9 eV against a measured 8.9 (Afanas'ev and Stesmans, 2000)."], "against_photoemission": "This very pair wasn't compared. In the check's Sc₂O₃ on Si, the insulator's conduction edge over the channel's valence edge is 0.33 eV below one group's measured value, and the barrier for holes is 0.51 eV above what follows from that group's gap of the insulator. This design may miss by another amount.", "this_stack": {"electron_barrier_ev": 1.858, "hole_barrier_ev": 2.85, "r2scan_gap_at_one_k_point_ev": 1.126}, "mean_of_all_stacks": {"electron_barrier_ev": 1.635, "hole_barrier_ev": 3.072, "percent_with_a_gap": 100.0}, "partly_crystallised": true, "strongest_bragg_peak_of_the_cations": 0.629, "mean_atom_of_the_channel_faces": {"bonds_to_insulator_anions": 2.0, "bonds_to_insulator_cations": 0.0, "bonds_along_the_face": 0.0, "share_with_under_four_bonds": 0.0}, "largest_force_left_ev_angstrom": 0.287, "quench_ps": 13.8, "structure_from_learned_potential": {"lattice_angstrom": [[10.88, 0.0, 0.0], [0.0, 10.88, 0.0], [0.0, 0.0, 30.739]], "sites_fractional": [["Si", 0.029, 0.0266, 0.4459], ["Si", 0.2425, 0.234, 0.4409], ["Si", 0.025, 0.5184, 0.4419], ["Si", 0.2332, 0.7225, 0.4455], ["Si", 0.5255, 0.0197, 0.4461], ["Si", 0.7348, 0.2331, 0.4444], ["Si", 0.527, 0.5279, 0.4413], ["Si", 0.7398, 0.7295, 0.4459], ["Si", 0.1328, 0.3775, 0.3981], ["Si", 0.3846, 0.1235, 0.3991], ["Si", 0.1291, 0.875, 0.4024], ["Si", 0.3801, 0.6299, 0.3984], ["Si", 0.6305, 0.3777, 0.3995], ["Si", 0.8795, 0.1253, 0.4008], ["Si", 0.6333, 0.8765, 0.4017], ["Si", 0.8796, 0.6263, 0.3993], ["Si", 0.0007, 0.253, 0.355], ["Si", 0.2534, 0.9984, 0.3557], ["Si", 0.0023, 0.7544, 0.3554], ["Si", 0.2557, 0.5031, 0.3539], ["Si", 0.503, 0.2538, 0.3547], ["Si", 0.7539, 0.0007, 0.3554], ["Si", 0.503, 0.758, 0.3551], ["Si", 0.7554, 0.5004, 0.3545], ["Si", 0.125, 0.125, 0.3097], ["Si", 0.375, 0.375, 0.3097], ["Si", 0.125, 0.625, 0.3097], ["Si", 0.375, 0.875, 0.3097], ["Si", 0.625, 0.125, 0.3097], ["Si", 0.875, 0.375, 0.3097], ["Si", 0.625, 0.625, 0.3097], ["Si", 0.875, 0.875, 0.3097], ["Si", 0.0, 0.0, 0.2654], ["Si", 0.25, 0.25, 0.2654], ["Si", 0.0, 0.5, 0.2654], ["Si", 0.25, 0.75, 0.2654], ["Si", 0.5, 0.0, 0.2654], ["Si", 0.75, 0.25, 0.2654], ["Si", 0.5, 0.5, 0.2654], ["Si", 0.75, 0.75, 0.2654], ["Si", 0.125, 0.375, 0.2212], ["Si", 0.375, 0.125, 0.2212], ["Si", 0.125, 0.875, 0.2212], ["Si", 0.375, 0.625, 0.2212], ["Si", 0.625, 0.375, 0.2212], ["Si", 0.875, 0.125, 0.2212], ["Si", 0.625, 0.875, 0.2212], ["Si", 0.875, 0.625, 0.2212], ["Si", 0.0, 0.25, 0.177], ["Si", 0.25, 0.0, 0.177], ["Si", 0.0, 0.75, 0.177], ["Si", 0.25, 0.5, 0.177], ["Si", 0.5, 0.25, 0.177], ["Si", 0.75, 0.0, 0.177], ["Si", 0.5, 0.75, 0.177], ["Si", 0.75, 0.5, 0.177], ["Si", 0.125, 0.125, 0.1327], ["Si", 0.375, 0.375, 0.1327], ["Si", 0.125, 0.625, 0.1327], ["Si", 0.375, 0.875, 0.1327], ["Si", 0.625, 0.125, 0.1327], ["Si", 0.875, 0.375, 0.1327], ["Si", 0.625, 0.625, 0.1327], ["Si", 0.875, 0.875, 0.1327], ["Si", 0.9999, 0.9985, 0.0854], ["Si", 0.2467, 0.2524, 0.086], ["Si", 0.0007, 0.5013, 0.0886], ["Si", 0.2497, 0.7465, 0.0863], ["Si", 0.4955, 0.0012, 0.0901], ["Si", 0.7574, 0.2429, 0.089], ["Si", 0.4941, 0.5026, 0.087], ["Si", 0.7502, 0.7501, 0.0872], ["Si", 0.1212, 0.3826, 0.0406], ["Si", 0.3679, 0.1167, 0.0439], ["Si", 0.1228, 0.8684, 0.0409], ["Si", 0.3691, 0.6224, 0.0375], ["Si", 0.625, 0.3678, 0.0502], ["Si", 0.8786, 0.1233, 0.0382], ["Si", 0.6155, 0.8751, 0.046], ["Si", 0.8751, 0.6207, 0.0434], ["Si", 0.9771, 0.2832, 0.9948], ["Si", 0.2652, 0.974, 0.9963], ["Si", 0.0099, 0.7289, 0.996], ["Si", 0.2191, 0.5192, 0.9899], ["Si", 0.5164, 0.2299, 0.0067], ["Si", 0.7138, 0.0192, 0.0016], ["Si", 0.4805, 0.7723, 0.9973], ["Si", 0.7588, 0.4733, 0.0052], ["O", 0.2662, 0.3452, 0.863], ["O", 0.2635, 0.5715, 0.806], ["O", 0.789, 0.2389, 0.5762], ["Sc", 0.3507, 0.7112, 0.839], ["Sc", 0.9382, 0.1654, 0.6122], ["O", 0.035, 0.5497, 0.8761], ["O", 0.8394, 0.6837, 0.6567], ["O", 0.3696, 0.8942, 0.8338], ["O", 0.8331, 0.3911, 0.8036], ["O", 0.7538, 0.8576, 0.7919], ["Zr", 0.3063, 0.9706, 0.8917], ["Sc", 0.1631, 0.6412, 0.541], ["O", 0.971, 0.4555, 0.4854], ["O", 0.4565, 0.4698, 0.4814], ["Sc", 0.9322, 0.3771, 0.6852], ["Sc", 0.4493, 0.9206, 0.6785], ["Sc", 0.0753, 0.7171, 0.9002], ["O", 0.6825, 0.6191, 0.7217], ["Sc", 0.0187, 0.0605, 0.8553], ["O", 0.2788, 0.7575, 0.4942], ["O", 0.7919, 0.4292, 0.8868], ["O", 0.015, 0.7435, 0.5529], ["O", 0.8082, 0.8092, 0.5896], ["O", 0.6298, 0.8689, 0.6521], ["Sc", 0.4369, 0.4059, 0.6723], ["Zr", 0.8228, 0.878, 0.9023], ["Sc", 0.6712, 0.1934, 0.6813], ["O", 0.0571, 0.2962, 0.6469], ["O", 0.6742, 0.9395, 0.8674], ["O", 0.6325, 0.6269, 0.457], ["Sc", 0.49, 0.1913, 0.7524], ["Sc", 0.5807, 0.4856, 0.7565], ["Zr", 0.6542, 0.1546, 0.539], ["O", 0.5085, 0.094, 0.6909], ["Sc", 0.893, 0.8819, 0.5334], ["Sc", 0.8963, 0.8843, 0.6445], ["O", 0.2017, 0.0605, 0.8519], ["Sc", 0.3948, 0.3441, 0.9116], ["O", 0.9949, 0.9984, 0.5956], ["O", 0.5848, 0.332, 0.7184], ["O", 0.13, 0.3779, 0.7748], ["Sc", 0.169, 0.9099, 0.605], ["O", 0.7321, 0.1204, 0.7418], ["O", 0.9479, 0.6618, 0.7906], ["Sc", 0.6344, 0.6834, 0.6623], ["O", 0.5295, 0.4445, 0.8909], ["O", 0.674, 0.5594, 0.8152], ["Sc", 0.3065, 0.3865, 0.8003], ["O", 0.1294, 0.6163, 0.4626], ["O", 0.2474, 0.4508, 0.9429], ["O", 0.4999, 0.7806, 0.5726], ["O", 0.7856, 0.275, 0.4924], ["O", 0.2575, 0.755, 0.5825], ["O", 0.1035, 0.0555, 0.7079], ["O", 0.5422, 0.2799, 0.6361], ["Sc", 0.8588, 0.2602, 0.9015], ["O", 0.9548, 0.7834, 0.9494], ["O", 0.2441, 0.9978, 0.55], ["O", 0.2882, 0.2691, 0.4902], ["Sc", 0.9074, 0.6388, 0.5926], ["Sc", 0.911, 0.0665, 0.7253], ["O", 0.6945, 0.5391, 0.9659], ["Sc", 0.862, 0.6699, 0.7216], ["O", 0.0326, 0.2498, 0.5569], ["Sc", 0.3735, 0.8693, 0.5349], ["O", 0.3316, 0.8909, 0.7306], ["O", 0.5031, 0.3514, 0.8007], ["O", 0.4813, 0.7063, 0.7829], ["Sc", 0.1821, 0.1581, 0.5328], ["O", 0.0528, 0.5101, 0.5789], ["Sc", 0.7014, 0.0363, 0.8], ["O", 0.438, 0.0979, 0.9027], ["O", 0.5589, 0.5358, 0.6291], ["O", 0.0225, 0.2799, 0.9438], ["O", 0.1151, 0.6295, 0.9744], ["O", 0.3098, 0.2659, 0.6702], ["O", 0.126, 0.9035, 0.7827], ["O", 0.6248, 0.1327, 0.4644], ["Sc", 0.173, 0.2189, 0.7117], ["O", 0.9693, 0.246, 0.7283], ["O", 0.3035, 0.189, 0.7631], ["O", 0.4422, 0.7229, 0.6722], ["Sc", 0.6631, 0.3901, 0.6036], ["Sc", 0.9679, 0.2855, 0.7925], ["Sc", 0.6131, 0.0724, 0.908], ["Sc", 0.2929, 0.9948, 0.7875], ["O", 0.7285, 0.953, 0.954], ["O", 0.0034, 0.2588, 0.8591], ["O", 0.7809, 0.3351, 0.6552], ["O", 0.9214, 0.0708, 0.799], ["O", 0.8059, 0.7817, 0.4881], ["O", 0.0717, 0.8321, 0.6529], ["Sc", 0.363, 0.6818, 0.7305], ["Sc", 0.6352, 0.8961, 0.5866], ["O", 0.1356, 0.1337, 0.4582], ["O", 0.5252, 0.0579, 0.792], ["O", 0.8031, 0.4949, 0.5714], ["O", 0.2111, 0.0118, 0.9492], ["O", 0.8449, 0.0704, 0.6621], ["Zr", 0.6276, 0.7399, 0.8211], ["Sc", 0.1892, 0.3981, 0.6083], ["O", 0.5635, 0.3219, 0.55], ["O", 0.8494, 0.3626, 0.986], ["O", 0.45, 0.304, 0.969], ["O", 0.1811, 0.6864, 0.728], ["Sc", 0.6468, 0.3746, 0.8463], ["Sc", 0.1021, 0.5672, 0.7665], ["Sc", 0.6192, 0.604, 0.9138], ["O", 0.7429, 0.9971, 0.5416], ["O", 0.8869, 0.0634, 0.9004], ["Sc", 0.1138, 0.3889, 0.8947], ["O", 0.4112, 0.4985, 0.7312], ["O", 0.3004, 0.5056, 0.6437], ["O", 0.3042, 0.5161, 0.5595], ["Sc", 0.3963, 0.3776, 0.5309], ["O", 0.54, 0.0669, 0.582], ["O", 0.5097, 0.7005, 0.869], ["Sc", 0.3894, 0.6375, 0.608], ["Sc", 0.8591, 0.5471, 0.842], ["Zr", 0.9028, 0.3709, 0.5371], ["O", 0.6181, 0.1313, 0.9825], ["O", 0.4698, 0.9659, 0.4904], ["Sc", 0.9524, 0.8499, 0.7933], ["O", 0.2918, 0.2565, 0.5775], ["O", 0.9898, 0.9908, 0.494], ["O", 0.7663, 0.7023, 0.8782], ["O", 0.5427, 0.7255, 0.9539], ["O", 0.379, 0.8791, 0.9831], ["Sc", 0.4039, 0.1545, 0.6241], ["O", 0.3211, 0.9838, 0.6377], ["O", 0.9284, 0.8618, 0.7243], ["Sc", 0.1376, 0.8688, 0.7143], ["O", 0.9805, 0.859, 0.8633], ["O", 0.2391, 0.7769, 0.8912], ["O", 0.6891, 0.2069, 0.8735], ["O", 0.9734, 0.528, 0.717]]}, "structure_after_r2scan": {"lattice_angstrom": [[10.88, 0.0, 0.0], [0.0, 10.88, 0.0], [0.0, 0.0, 30.739]], "sites_fractional": [["Si", 0.0284, 0.0253, 0.4454], ["Si", 0.2409, 0.2338, 0.4402], ["Si", 0.023, 0.5176, 0.4411], ["Si", 0.2321, 0.7223, 0.4442], ["Si", 0.525, 0.0206, 0.4458], ["Si", 0.7351, 0.2338, 0.4449], ["Si", 0.5256, 0.528, 0.4409], ["Si", 0.7374, 0.7301, 0.4449], ["Si", 0.1313, 0.3772, 0.3979], ["Si", 0.3841, 0.1241, 0.3991], ["Si", 0.1283, 0.8748, 0.4019], ["Si", 0.3791, 0.6293, 0.3979], ["Si", 0.6301, 0.3775, 0.3999], ["Si", 0.8787, 0.1253, 0.4012], ["Si", 0.6321, 0.8777, 0.4015], ["Si", 0.8776, 0.6261, 0.3992], ["Si", 0.0001, 0.252, 0.3548], ["Si", 0.2532, 0.9986, 0.3553], ["Si", 0.0016, 0.7533, 0.355], ["Si", 0.2549, 0.5025, 0.3536], ["Si", 0.5034, 0.2537, 0.3545], ["Si", 0.7535, 0.0009, 0.3551], ["Si", 0.5027, 0.7577, 0.3547], ["Si", 0.7544, 0.4997, 0.3543], ["Si", 0.125, 0.125, 0.3097], ["Si", 0.375, 0.375, 0.3097], ["Si", 0.125, 0.625, 0.3097], ["Si", 0.375, 0.875, 0.3097], ["Si", 0.625, 0.125, 0.3097], ["Si", 0.875, 0.375, 0.3097], ["Si", 0.625, 0.625, 0.3097], ["Si", 0.875, 0.875, 0.3097], ["Si", 0.0, 0.0, 0.2654], ["Si", 0.25, 0.25, 0.2654], ["Si", 0.0, 0.5, 0.2654], ["Si", 0.25, 0.75, 0.2654], ["Si", 0.5, 0.0, 0.2654], ["Si", 0.75, 0.25, 0.2654], ["Si", 0.5, 0.5, 0.2654], ["Si", 0.75, 0.75, 0.2654], ["Si", 0.125, 0.375, 0.2212], ["Si", 0.375, 0.125, 0.2212], ["Si", 0.125, 0.875, 0.2212], ["Si", 0.375, 0.625, 0.2212], ["Si", 0.625, 0.375, 0.2212], ["Si", 0.875, 0.125, 0.2212], ["Si", 0.625, 0.875, 0.2212], ["Si", 0.875, 0.625, 0.2212], ["Si", 0.0, 0.25, 0.177], ["Si", 0.25, 0.0, 0.177], ["Si", 0.0, 0.75, 0.177], ["Si", 0.25, 0.5, 0.177], ["Si", 0.5, 0.25, 0.177], ["Si", 0.75, 0.0, 0.177], ["Si", 0.5, 0.75, 0.177], ["Si", 0.75, 0.5, 0.177], ["Si", 0.125, 0.125, 0.1327], ["Si", 0.375, 0.375, 0.1327], ["Si", 0.125, 0.625, 0.1327], ["Si", 0.375, 0.875, 0.1327], ["Si", 0.625, 0.125, 0.1327], ["Si", 0.875, 0.375, 0.1327], ["Si", 0.625, 0.625, 0.1327], ["Si", 0.875, 0.875, 0.1327], ["Si", 0.9982, 0.0005, 0.0866], ["Si", 0.2472, 0.2523, 0.086], ["Si", 0.9982, 0.5031, 0.0892], ["Si", 0.2473, 0.7482, 0.0873], ["Si", 0.4932, 0.0035, 0.0896], ["Si", 0.7528, 0.2465, 0.0877], ["Si", 0.4943, 0.5008, 0.0871], ["Si", 0.7488, 0.7505, 0.0881], ["Si", 0.117, 0.3812, 0.042], ["Si", 0.3644, 0.1176, 0.0418], ["Si", 0.1183, 0.8708, 0.0425], ["Si", 0.3664, 0.6217, 0.0399], ["Si", 0.6185, 0.3684, 0.046], ["Si", 0.877, 0.1224, 0.0386], ["Si", 0.6142, 0.8738, 0.0469], ["Si", 0.8703, 0.6206, 0.0439], ["Si", 0.9742, 0.2823, 0.9959], ["Si", 0.2583, 0.9707, 0.9962], ["Si", 0.005, 0.7321, 0.9985], ["Si", 0.2111, 0.5249, 0.9948], ["Si", 0.5145, 0.2232, 0.0025], ["Si", 0.7164, 0.0129, 0.0023], ["Si", 0.4747, 0.7718, 0.0004], ["Si", 0.7589, 0.4751, 0.0033], ["O", 0.2685, 0.3519, 0.8661], ["O", 0.2596, 0.5627, 0.8065], ["O", 0.7904, 0.2422, 0.5768], ["Sc", 0.3554, 0.6984, 0.8388], ["Sc", 0.938, 0.1655, 0.6124], ["O", 0.0352, 0.5466, 0.8791], ["O", 0.8348, 0.6864, 0.6571], ["O", 0.3567, 0.8764, 0.831], ["O", 0.8937, 0.4225, 0.7958], ["O", 0.7517, 0.8508, 0.7885], ["Zr", 0.3001, 0.9475, 0.8917], ["Sc", 0.1615, 0.6393, 0.5396], ["O", 0.9711, 0.4563, 0.4854], ["O", 0.4546, 0.4714, 0.4813], ["Sc", 0.932, 0.3754, 0.6862], ["Sc", 0.4484, 0.919, 0.6784], ["Sc", 0.0781, 0.71, 0.9037], ["O", 0.6816, 0.6167, 0.7224], ["Sc", 0.0238, 0.0587, 0.856], ["O", 0.2778, 0.7557, 0.4933], ["O", 0.7986, 0.4169, 0.8806], ["O", 0.0133, 0.7409, 0.5526], ["O", 0.8079, 0.8096, 0.5896], ["O", 0.6264, 0.867, 0.6521], ["Sc", 0.4346, 0.4037, 0.6726], ["Zr", 0.8319, 0.8776, 0.9026], ["Sc", 0.6699, 0.1934, 0.6822], ["O", 0.0545, 0.2968, 0.6463], ["O", 0.6905, 0.9425, 0.8659], ["O", 0.6296, 0.6285, 0.4566], ["Sc", 0.4926, 0.1847, 0.7534], ["Sc", 0.5761, 0.4851, 0.7571], ["Zr", 0.6578, 0.157, 0.5389], ["O", 0.5082, 0.0916, 0.6919], ["Sc", 0.8912, 0.8803, 0.5326], ["Sc", 0.8966, 0.8849, 0.6446], ["O", 0.2059, 0.0556, 0.8516], ["Sc", 0.3851, 0.3823, 0.9159], ["O", 0.9948, 0.9974, 0.5964], ["O", 0.5831, 0.3303, 0.7197], ["O", 0.1452, 0.3668, 0.7686], ["Sc", 0.1688, 0.908, 0.6044], ["O", 0.7317, 0.1211, 0.7428], ["O", 0.9507, 0.6672, 0.7896], ["Sc", 0.6325, 0.6815, 0.663], ["O", 0.5268, 0.468, 0.8931], ["O", 0.6798, 0.5454, 0.8148], ["Sc", 0.3092, 0.3841, 0.8009], ["O", 0.1275, 0.6169, 0.4608], ["O", 0.2402, 0.4599, 0.947], ["O", 0.4982, 0.781, 0.5727], ["O", 0.7858, 0.2759, 0.4929], ["O", 0.2559, 0.7529, 0.5813], ["O", 0.104, 0.0531, 0.7067], ["O", 0.5422, 0.2783, 0.6369], ["Sc", 0.8562, 0.2539, 0.9023], ["O", 0.9541, 0.7834, 0.9508], ["O", 0.2431, 0.9965, 0.5496], ["O", 0.286, 0.2699, 0.4897], ["Sc", 0.9055, 0.6401, 0.5934], ["Sc", 0.9106, 0.0649, 0.7252], ["O", 0.7115, 0.5436, 0.9614], ["Sc", 0.8612, 0.6717, 0.722], ["O", 0.0334, 0.248, 0.5569], ["Sc", 0.372, 0.8675, 0.5343], ["O", 0.3314, 0.8847, 0.7302], ["O", 0.5018, 0.3507, 0.8024], ["O", 0.4846, 0.688, 0.7827], ["Sc", 0.181, 0.1566, 0.5319], ["O", 0.048, 0.5045, 0.5768], ["Sc", 0.7031, 0.0279, 0.8004], ["O", 0.4476, 0.0346, 0.9057], ["O", 0.5569, 0.5345, 0.6293], ["O", 0.0212, 0.2773, 0.9448], ["O", 0.1119, 0.6346, 0.9774], ["O", 0.3084, 0.2641, 0.6691], ["O", 0.1247, 0.9056, 0.7811], ["O", 0.6246, 0.1334, 0.4642], ["Sc", 0.1762, 0.2169, 0.712], ["O", 0.9715, 0.2413, 0.7282], ["O", 0.3071, 0.1791, 0.7624], ["O", 0.4394, 0.7201, 0.672], ["Sc", 0.6627, 0.3901, 0.604], ["Sc", 0.988, 0.2823, 0.7919], ["Sc", 0.617, 0.062, 0.9099], ["Sc", 0.292, 0.9903, 0.7875], ["O", 0.7335, 0.9458, 0.9547], ["O", 0.0058, 0.2547, 0.8593], ["O", 0.7799, 0.334, 0.6565], ["O", 0.9215, 0.0612, 0.7998], ["O", 0.8024, 0.7824, 0.4875], ["O", 0.071, 0.8273, 0.6521], ["Sc", 0.3599, 0.6797, 0.7306], ["Sc", 0.6339, 0.8969, 0.5867], ["O", 0.1352, 0.1325, 0.4575], ["O", 0.5263, 0.0511, 0.7933], ["O", 0.8012, 0.4971, 0.5724], ["O", 0.2025, 0.9987, 0.9482], ["O", 0.8431, 0.0698, 0.6622], ["Zr", 0.6354, 0.7294, 0.8189], ["Sc", 0.1881, 0.395, 0.6075], ["O", 0.5622, 0.3214, 0.5508], ["O", 0.8473, 0.3611, 0.9854], ["O", 0.4565, 0.2763, 0.9584], ["O", 0.1785, 0.6832, 0.7297], ["Sc", 0.6334, 0.3776, 0.8521], ["Sc", 0.0951, 0.5582, 0.7655], ["Sc", 0.6218, 0.6228, 0.9149], ["O", 0.744, 0.9983, 0.5422], ["O", 0.8909, 0.063, 0.9011], ["Sc", 0.1088, 0.3835, 0.8963], ["O", 0.407, 0.495, 0.7311], ["O", 0.2991, 0.5032, 0.6427], ["O", 0.3004, 0.5142, 0.5591], ["Sc", 0.3954, 0.3772, 0.5303], ["O", 0.5418, 0.0679, 0.5824], ["O", 0.5185, 0.7123, 0.8677], ["Sc", 0.3883, 0.637, 0.6079], ["Sc", 0.8679, 0.548, 0.8412], ["Zr", 0.9071, 0.3758, 0.5386], ["O", 0.6217, 0.124, 0.9831], ["O", 0.4693, 0.9658, 0.4901], ["Sc", 0.9552, 0.8521, 0.7934], ["O", 0.2917, 0.2543, 0.5769], ["O", 0.9915, 0.9884, 0.4938], ["O", 0.7709, 0.7029, 0.8764], ["O", 0.5355, 0.7246, 0.9566], ["O", 0.3703, 0.8731, 0.9859], ["Sc", 0.4039, 0.1533, 0.6229], ["O", 0.3214, 0.9819, 0.6369], ["O", 0.9296, 0.8632, 0.7235], ["Sc", 0.1366, 0.8662, 0.7138], ["O", 0.9899, 0.8568, 0.8645], ["O", 0.2455, 0.7553, 0.8927], ["O", 0.6807, 0.2094, 0.8777], ["O", 0.9751, 0.532, 0.7138]]}, "definitions": "The barrier for holes is the channel's valence edge less the insulator's, and that for electrons is the insulator's conduction edge less the channel's. By our own rule, the glass's valence edge passes over one filled level for every 20 anions, which in oxides usually puts it 0.2 to 0.7 eV under the highest, and with nitrogen can put it further. Its conduction edge passes over up to as many empty levels that are spread over fewer than ten atoms.", "run_times": ["r²SCAN and HSE06 on the channel's crystal in our DFT code (8 atoms): 26 s on 16 vCPUs (Intel Xeon).", "melt, quench and vibrations of the glass with PET-MAD, 6 runs (102 atoms): 2,577 to 2,705 s each on 4 vCPUs (AMD EPYC).", "r²SCAN relaxation of the glass in our DFT code, 6 runs (102 atoms): 102 to 229 s each on 16 vCPUs (AMD EPYC, Intel Xeon).", "levels of the glass in our DFT code, once with HSE06 and twice with dielectric-dependent PBE0, 6 runs (102 atoms): 208 to 728 s each on 16 vCPUs (AMD EPYC, Intel Xeon).", "melt and quench of the insulator on the channel with PET-MAD, 10 runs (224 atoms): 572 to 1,196 s each on 16 vCPUs (AMD EPYC, Intel Xeon).", "r²SCAN relaxation of the stack in our DFT code, 10 runs (224 atoms): 102 to 228 s each on 16 vCPUs (AMD EPYC, Intel Xeon)."]}